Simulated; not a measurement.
{"formula": "NiRhSe6", "space_group": "P-1", "property": "orbital make-up of the electronic states", "method": {"name": "r²SCAN, with Löwdin's projections of the states", "program": "our DFT code", "known_error": "In our tests on 61 crystals, our DFT code and VASP agreed within 0.05 eV on a centre and 1 point on a share nine times in ten, but another choice of orbitals often changes a share by 10 to 60% of itself, and typically moves a centre by 0.1 eV, or by 0.3 for an early metal's d and 0.7 for a metal's p."}, "notes": ["Our DFT code projects the states on free atoms' orbitals, made orthogonal by Löwdin's method, and our own script averages over energy, so counts and shares are approximate.", "A shell's centre is the mean energy of the middle 80% of its filled states, over all its element's atoms, and its marks are the means around their 10% and 90% points. Its count includes its share of the bonds, so a formally empty shell has one too.", "Energies are from the valence-band top, and states are counted down to −12 eV, or −17 for Se 4p. A shell may have gaps between its marks, so its centre is a mean and needn't be a level. Weight in a distant band can pull a mark far out, and the centre too.", "The shares of the highest filled and the lowest empty state are means over any states that are degenerate with them. Those within 0.3 eV can differ, since a flatter band nearby can outweigh that state.", "The rest of the states lies in shells that aren't named, such as most elements' outer s, or in no orbital, as between the atoms. Most metals' empty p shells aren't projected on, so their neighbours' counts and shares take in part of that weight.", "These states are calculated without spin–orbit coupling, which would split Se 4p.", "The remaining notes are on the crystal's structure and ground state.", "r²SCAN can choose the wrong magnetic order, or give one to a crystal that really has none."], "caution": "The crystal's structure or ground state is in some doubt; see the notes after the results.", "values": {"filled_shells": {"Ni 3d": {"electrons_per_atom": 8.8, "centre_eV": -1.44, "lower_mark_eV": -3.5, "upper_mark_eV": -0.5}, "Rh 4d": {"electrons_per_atom": 8.0, "centre_eV": -2.88, "lower_mark_eV": -5.2, "upper_mark_eV": -1.2}, "Se 4p": {"electrons_per_atom": 4.2, "centre_eV": -3.43, "lower_mark_eV": -6.4, "upper_mark_eV": -0.8}}, "shares_within_0.3_eV_of_the_valence_band_top_percent": {"Se 4p": 64, "Ni 3d": 22, "Rh 4d": 11, "the rest": 3}, "shares_within_0.3_eV_of_the_conduction_band_bottom_percent": {"Se 4p": 82, "Rh 4d": 10, "Ni 3d": 6, "the rest": 3}, "shares_of_the_highest_filled_state_percent": {"Se 4p": 68, "Rh 4d": 17, "Ni 3d": 13, "the rest": 2}, "shares_of_the_lowest_empty_state_percent": {"Se 4p": 85, "Rh 4d": 6, "Ni 3d": 5, "the rest": 4}}, "structure": {"cell": {"a": 5.79, "b": 5.815, "c": 5.981, "alpha": 100.57, "beta": 110.82, "gamma": 91.37}, "sites": [["Ni", "1a", 0, 0, 0], ["Rh", "1e", 0.5, 0.5, 0], ["Se", "2i", 0.0643, 0.3411, 0.8799], ["Se", "2i", 0.3215, 0.8622, 0.8794], ["Se", "2i", 0.4433, 0.3425, 0.5658]], "relaxed_in": "r²SCAN", "starting_structure": "a calculated one from the Alexandria database"}, "ground_state": {"method": "r²SCAN", "program": "our DFT code", "energy_above_hull_meV_per_atom": 83, "magnetic_order": "antiferromagnetic"}, "notes_on_the_results": {"notes": ["The remaining notes are on the crystal's structure and ground state.", "In r²SCAN, a gap as narrow as this crystal's is often half the real one, or less."]}, "run_times": {"this_property": ["Our DFT code, r²SCAN single point with density of states (16 atoms, 96 k-points, 560-point k-mesh for the density of states, spin-polarised): 4.2 min on 16 vCPUs (AMD EPYC)."]}}